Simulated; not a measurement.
{"formula": "C2H4Cl2", "space_group": "Pnma", "property": "orbital make-up of the electronic states", "method": {"name": "r²SCAN+rVV10, with Löwdin's projections of the states", "program": "our DFT code", "known_error": "In our tests on 61 crystals, our DFT code and VASP agreed within 0.05 eV on a centre and 1 point on a share nine times in ten, but another choice of orbitals often changes a share by 10 to 60% of itself, and typically moves a centre by 0.1 eV, or by 0.3 for an early metal's d and 0.7 for a metal's p."}, "notes": ["Our DFT code projects the states on free atoms' orbitals, made orthogonal by Löwdin's method, and our own script averages over energy, so counts and shares are approximate.", "A shell's centre is the mean energy of the middle 80% of its filled states, over all its element's atoms, and its marks are the means around their 10% and 90% points. Its count includes its share of the bonds, so a formally empty shell has one too.", "Energies are from the valence-band top, and states are counted down to −12 eV, or −17 for C 2p and Cl 3p. A shell may have gaps between its marks, so its centre is a mean and needn't be a level. Weight in a distant band can pull a mark far out, and the centre too.", "The shares of the highest filled and the lowest empty state are means over any states that are degenerate with them. Those within 0.3 eV can differ, since a flatter band nearby can outweigh that state.", "The rest of the states lies in shells that aren't named, such as most elements' outer s, or in no orbital, as between the atoms.", "The remaining notes are on the crystal's structure and ground state.", "In a crystal of molecules, the gap in r²SCAN+rVV10 was typically 35 to 45% narrower than by G₀W₀ in our tests."], "structure": {"cell": {"a": 7.489, "b": 9.211, "c": 5.754}, "sites": [["C", "4c", 0.0659, 0.25, 0.0924], ["C", "4c", 0.1769, 0.25, 0.8754], ["H", "4c", 0.3189, 0.25, 0.9185], ["H", "4c", 0.4226, 0.25, 0.4393], ["H", "8d", 0.1457, 0.1535, 0.7732], ["Cl", "8d", 0.1099, 0.0915, 0.2649]], "relaxed_in": "r²SCAN+rVV10", "starting_structure": "a measured one from the Crystallography Open Database"}, "values": {"filled_shells": {"C 2p": {"electrons_per_atom": 3.2, "centre_eV": null, "lower_mark_eV": null, "upper_mark_eV": -2.0}, "H 1s": {"electrons_per_atom": 0.7, "centre_eV": -4.02, "lower_mark_eV": -8.7, "upper_mark_eV": -1.6}, "Cl 3p": {"electrons_per_atom": 5.2, "centre_eV": -1.52, "lower_mark_eV": -5.3, "upper_mark_eV": -0.2}}, "shares_within_0.3_eV_of_the_valence_band_top_percent": {"Cl 3p": 91, "C 2p": 5, "H 1s": 3, "the rest": 1}, "shares_within_0.3_eV_of_the_conduction_band_bottom_percent": {"Cl 3p": 35, "C 2p": 21, "H 1s": 6, "the rest": 39}, "shares_of_the_highest_filled_state_percent": {"Cl 3p": 86, "C 2p": 8, "H 1s": 5, "the rest": 1}, "shares_of_the_lowest_empty_state_percent": {"Cl 3p": 31, "C 2p": 21, "H 1s": 9, "the rest": 38}}, "ground_state": {"method": "r²SCAN+rVV10", "program": "our DFT code", "energy_above_hull_meV_per_atom": 91, "magnetic_order": "none"}, "notes_on_the_results": {"notes": ["Part of C 2p lies far down, among the s bands, which pull its lower mark down to −10.8 eV, and can pull its centre too, which comes out at −4.45 eV, so neither is given as a value.", "The remaining notes are on the crystal's structure and ground state.", "Its volume ends 6% smaller than in the measured structure from which it began. The calculation leaves out thermal and zero-point expansion."]}, "run_times": {"this_property": ["Our DFT code, r²SCAN+rVV10 single point with density of states (32 atoms, 60 k-points, 480-point k-mesh for the density of states): 32 s on 16 vCPUs (AMD EPYC)."]}}